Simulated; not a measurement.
{"material": "amorphous Al₀.₈Ba₀.₂O₁.₄ on 4H-SiC", "family": "amorphous insulators on GaN and silicon carbide", "design": {"channel": "4H-SiC", "host": "Al", "guest": "Ba", "share": 0.2, "nitrogen": 0}, "what": "one periodic stack of amorphous Al₀.₈Ba₀.₂O₁.₄ and 4H-SiC(0001), with two interfaces", "formula": "Al36Ba9C120H24O75Si120", "method": "Quenched from the melt with the learned potential PET-MAD, and partly relaxed in r²SCAN with the channel's inner planes held. The barriers use this stack's line-up, HSE06 edges for the channel, and dielectric-dependent PBE0 edges for the vibrating glass. The channel is two mirrored halves, whose backs are capped with hydrogen and face each other across a gap.", "check_against_measurements": {"summary": "Barriers for holes were compared with 18 photoemission values from three groups, mostly of simple oxides on GaN. A change of insulator within one group's values was 0.63 eV off, against 1.03 eV for predicting no change, but among the metal oxides alone it was hardly better than predicting no change. Barriers for electrons failed the same check (1.6 eV off, no better than no change), and oxynitrides, the interface's own dipole and the other properties are unchecked.", "properties": {"barrier for holes": {"bar": "missed, with an error in a change of 0.63 eV, where 0.5 was allowed and predicting no change gives 1.03", "least_change_taken_as_resolved": "0.65 eV"}}, "failed": {"barrier for electrons": "an error in a change of 1.63 eV, against a bar of 0.50 and 1.60 for predicting no change"}}, "known_limit": "Against 12 measured cases on GaN and SiC, ten of this method's conduction edges were within about 0.8 eV, as often high as low. MgO's was about 3 eV too low, and that of an oxide of Al and Ti 1.5 eV too high. So a change in the barrier for electrons between insulators was no better than predicting none.", "caveats": ["By our own rule, a cell is partly crystallised if its cations' strongest Bragg peak is over half a perfect crystal's. Glassy ones have 0.15 to 0.4 of it, and some lie between.", "The hybrid's gaps of these glasses can miss those of real films by about 2 eV either way. Silica's is 9.9 eV against a measured 8.9 (Afanas'ev and Stesmans, 2000), and MgO's barriers on GaN are 2.3 eV for holes and 0.1 for electrons, against a measured 1.2 and 2.8 (Supardan and colleagues, 2019)."], "against_photoemission": "This very pair wasn't compared. In the check's Al₂O₃ on 4H-SiC, the insulator's conduction edge over the channel's valence edge is 0.82 eV below one group's measured value, and the barrier for holes is 0.71 eV above one group's measured value. This design may miss by another amount.", "quench_ps": 13.8, "partly_crystallised": false, "strongest_bragg_peak_of_the_cations": 0.228, "barriers_ev": {"electrons": -0.06, "holes": 3.848}, "r2scan_gap_at_one_k_point_ev": 2.12, "largest_force_left_ev_angstrom": 0.064, "structure_from_learned_potential": {"lattice_angstrom": [[9.228, 5.328, 0.0], [-9.228, 5.328, 0.0], [0.0, 0.0, 46.911]], "sites_fractional": [["Si", 0.9989, 0.5023, 0.5843], ["Si", 0.1676, 0.838, 0.585], ["Si", 0.0012, 0.0004, 0.5854], ["Si", 0.1692, 0.3385, 0.5853], ["Si", 0.3343, 0.6701, 0.5837], ["Si", 0.3375, 0.17, 0.5847], ["Si", 0.5013, 0.506, 0.5841], ["Si", 0.6719, 0.8389, 0.5815], ["Si", 0.5032, 0.0018, 0.5853], ["Si", 0.6664, 0.3415, 0.5856], ["Si", 0.8337, 0.6697, 0.5831], ["Si", 0.8343, 0.1691, 0.5849], ["C", 0.1665, 0.6702, 0.5712], ["C", 0.3365, 0.0021, 0.5716], ["C", 0.1689, 0.1691, 0.5721], ["C", 0.335, 0.5034, 0.5706], ["C", 0.5029, 0.8378, 0.5703], ["C", 0.5006, 0.3382, 0.5711], ["C", 0.6676, 0.6696, 0.57], ["C", 0.8379, 0.006, 0.5703], ["C", 0.6672, 0.172, 0.5723], ["C", 0.8322, 0.5023, 0.5705], ["C", 0.0012, 0.8349, 0.5706], ["C", 0.0006, 0.3354, 0.5714], ["Si", 0.1662, 0.6673, 0.5309], ["Si", 0.3339, 0.0001, 0.531], ["Si", 0.1669, 0.167, 0.5313], ["Si", 0.3335, 0.5002, 0.5306], ["Si", 0.5002, 0.8343, 0.5303], ["Si", 0.5, 0.3341, 0.5307], ["Si", 0.6666, 0.6667, 0.53], ["Si", 0.8348, 0.0016, 0.5304], ["Si", 0.6666, 0.1678, 0.5313], ["Si", 0.8329, 0.5, 0.5305], ["Si", 0.0004, 0.8335, 0.5306], ["Si", 0.9999, 0.3333, 0.531], ["C", 0.1667, 0.5, 0.5172], ["C", 0.3333, 0.8333, 0.5172], ["C", 0.1667, 1.0, 0.5172], ["C", 0.3333, 0.3333, 0.5172], ["C", 0.5, 0.6667, 0.5172], ["C", 0.5, 0.1667, 0.5172], ["C", 0.6667, 0.5, 0.5172], ["C", 0.8333, 0.8333, 0.5172], ["C", 0.6667, 1.0, 0.5172], ["C", 0.8333, 0.3333, 0.5172], ["C", 0.0, 0.6667, 0.5172], ["C", 0.0, 0.1667, 0.5172], ["Si", 0.1667, 0.5, 0.4768], ["Si", 0.3333, 0.8333, 0.4768], ["Si", 0.1667, 1.0, 0.4768], ["Si", 0.3333, 0.3333, 0.4768], ["Si", 0.5, 0.6667, 0.4768], ["Si", 0.5, 0.1667, 0.4768], ["Si", 0.6667, 0.5, 0.4768], ["Si", 0.8333, 0.8333, 0.4768], ["Si", 0.6667, 1.0, 0.4768], ["Si", 0.8333, 0.3333, 0.4768], ["Si", 0.0, 0.6667, 0.4768], ["Si", 0.0, 0.1667, 0.4768], ["C", 0.1667, 0.6667, 0.4634], ["C", 0.3333, 0.0, 0.4634], ["C", 0.1667, 0.1667, 0.4634], ["C", 0.3333, 0.5, 0.4634], ["C", 0.5, 0.8333, 0.4634], ["C", 0.5, 0.3333, 0.4634], ["C", 0.6667, 0.6667, 0.4634], ["C", 0.8333, 0.0, 0.4634], ["C", 0.6667, 0.1667, 0.4634], ["C", 0.8333, 0.5, 0.4634], ["C", 0.0, 0.8333, 0.4634], ["C", 0.0, 0.3333, 0.4634], ["Si", 0.1667, 0.6667, 0.4231], ["Si", 0.3333, 0.0, 0.4231], ["Si", 0.1667, 0.1667, 0.4231], ["Si", 0.3333, 0.5, 0.4231], ["Si", 0.5, 0.8333, 0.4231], ["Si", 0.5, 0.3333, 0.4231], ["Si", 0.6667, 0.6667, 0.4231], ["Si", 0.8333, 0.0, 0.4231], ["Si", 0.6667, 0.1667, 0.4231], ["Si", 0.8333, 0.5, 0.4231], ["Si", 0.0, 0.8333, 0.4231], ["Si", 0.0, 0.3333, 0.4231], ["C", 1.0, 0.5, 0.4098], ["C", 0.1667, 0.8333, 0.4098], ["C", 0.0, 0.0, 0.4098], ["C", 0.1667, 0.3333, 0.4098], ["C", 0.3333, 0.6667, 0.4098], ["C", 0.3333, 0.1667, 0.4098], ["C", 0.5, 0.5, 0.4098], ["C", 0.6667, 0.8333, 0.4098], ["C", 0.5, 1.0, 0.4098], ["C", 0.6667, 0.3333, 0.4098], ["C", 0.8333, 0.6667, 0.4098], ["C", 0.8333, 0.1667, 0.4098], ["Si", 1.0, 0.5, 0.3695], ["Si", 0.1667, 0.8333, 0.3695], ["Si", 0.0, 0.0, 0.3695], ["Si", 0.1667, 0.3333, 0.3695], ["Si", 0.3333, 0.6667, 0.3695], ["Si", 0.3333, 0.1667, 0.3695], ["Si", 0.5, 0.5, 0.3695], ["Si", 0.6667, 0.8333, 0.3695], ["Si", 0.5, 1.0, 0.3695], ["Si", 0.6667, 0.3333, 0.3695], ["Si", 0.8333, 0.6667, 0.3695], ["Si", 0.8333, 0.1667, 0.3695], ["C", 0.1667, 0.6667, 0.356], ["C", 0.3333, 0.0, 0.356], ["C", 0.1667, 0.1667, 0.356], ["C", 0.3333, 0.5, 0.356], ["C", 0.5, 0.8333, 0.356], ["C", 0.5, 0.3333, 0.356], ["C", 0.6667, 0.6667, 0.356], ["C", 0.8333, 0.0, 0.356], ["C", 0.6667, 0.1667, 0.356], ["C", 0.8333, 0.5, 0.356], ["C", 0.0, 0.8333, 0.356], ["C", 0.0, 0.3333, 0.356], ["H", 0.1667, 0.6667, 0.3332], ["H", 0.3333, 0.0, 0.3332], ["H", 0.1667, 0.1667, 0.3332], ["H", 0.3333, 0.5, 0.3332], ["H", 0.5, 0.8333, 0.3332], ["H", 0.5, 0.3333, 0.3332], ["H", 0.6667, 0.6667, 0.3332], ["H", 0.8333, 0.0, 0.3332], ["H", 0.6667, 0.1667, 0.3332], ["H", 0.8333, 0.5, 0.3332], ["H", 0.0, 0.8333, 0.3332], ["H", 0.0, 0.3333, 0.3332], ["Si", 0.0041, 0.5005, 0.9995], ["Si", 0.1664, 0.8366, 0.001], ["Si", 0.9979, 0.0023, 0.9974], ["Si", 0.1652, 0.3312, 0.0011], ["Si", 0.3354, 0.6684, 0.0004], ["Si", 0.3389, 0.1678, 1.0], ["Si", 0.5029, 0.4978, 1.0], ["Si", 0.6634, 0.8257, 0.9996], ["Si", 0.4986, 0.9988, 0.9998], ["Si", 0.6695, 0.3321, 0.0003], ["Si", 0.8333, 0.6686, 0.9997], ["Si", 0.8292, 0.164, 0.0004], ["C", 0.1679, 0.6683, 0.0134], ["C", 0.3343, 0.0012, 0.0142], ["C", 0.168, 0.1655, 0.0121], ["C", 0.3341, 0.4988, 0.0128], ["C", 0.5006, 0.8334, 0.0133], ["C", 0.5016, 0.3329, 0.0139], ["C", 0.6659, 0.6629, 0.0143], ["C", 0.8313, 0.9969, 0.0127], ["C", 0.665, 0.1644, 0.0137], ["C", 0.8375, 0.5017, 0.0125], ["C", 0.9989, 0.8365, 0.0127], ["C", 0.9995, 0.3324, 0.0138], ["Si", 0.1667, 0.6669, 0.0537], ["Si", 0.3338, 0.0005, 0.0539], ["Si", 0.1666, 0.166, 0.0532], ["Si", 0.3336, 0.4997, 0.0536], ["Si", 0.5002, 0.8336, 0.0535], ["Si", 0.5002, 0.3333, 0.0538], ["Si", 0.6666, 0.6659, 0.0539], ["Si", 0.833, 0.999, 0.0531], ["Si", 0.6661, 0.166, 0.0537], ["Si", 0.8343, 0.5005, 0.0532], ["Si", 0.9994, 0.8344, 0.0532], ["Si", 0.9998, 0.3333, 0.0538], ["C", 0.1667, 0.5, 0.067], ["C", 0.3333, 0.8333, 0.067], ["C", 0.1667, 1.0, 0.067], ["C", 0.3333, 0.3333, 0.067], ["C", 0.5, 0.6667, 0.067], ["C", 0.5, 0.1667, 0.067], ["C", 0.6667, 0.5, 0.067], ["C", 0.8333, 0.8333, 0.067], ["C", 0.6667, 1.0, 0.067], ["C", 0.8333, 0.3333, 0.067], ["C", 0.0, 0.6667, 0.067], ["C", 0.0, 0.1667, 0.067], ["Si", 0.1667, 0.5, 0.1073], ["Si", 0.3333, 0.8333, 0.1073], ["Si", 0.1667, 1.0, 0.1073], ["Si", 0.3333, 0.3333, 0.1073], ["Si", 0.5, 0.6667, 0.1073], ["Si", 0.5, 0.1667, 0.1073], ["Si", 0.6667, 0.5, 0.1073], ["Si", 0.8333, 0.8333, 0.1073], ["Si", 0.6667, 1.0, 0.1073], ["Si", 0.8333, 0.3333, 0.1073], ["Si", 0.0, 0.6667, 0.1073], ["Si", 0.0, 0.1667, 0.1073], ["C", 0.1667, 0.6667, 0.1208], ["C", 0.3333, 0.0, 0.1208], ["C", 0.1667, 0.1667, 0.1208], ["C", 0.3333, 0.5, 0.1208], ["C", 0.5, 0.8333, 0.1208], ["C", 0.5, 0.3333, 0.1208], ["C", 0.6667, 0.6667, 0.1208], ["C", 0.8333, 0.0, 0.1208], ["C", 0.6667, 0.1667, 0.1208], ["C", 0.8333, 0.5, 0.1208], ["C", 0.0, 0.8333, 0.1208], ["C", 0.0, 0.3333, 0.1208], ["Si", 0.1667, 0.6667, 0.161], ["Si", 0.3333, 0.0, 0.161], ["Si", 0.1667, 0.1667, 0.161], ["Si", 0.3333, 0.5, 0.161], ["Si", 0.5, 0.8333, 0.161], ["Si", 0.5, 0.3333, 0.161], ["Si", 0.6667, 0.6667, 0.161], ["Si", 0.8333, 0.0, 0.161], ["Si", 0.6667, 0.1667, 0.161], ["Si", 0.8333, 0.5, 0.161], ["Si", 0.0, 0.8333, 0.161], ["Si", 0.0, 0.3333, 0.161], ["C", 1.0, 0.5, 0.1743], ["C", 0.1667, 0.8333, 0.1743], ["C", 0.0, 0.0, 0.1743], ["C", 0.1667, 0.3333, 0.1743], ["C", 0.3333, 0.6667, 0.1743], ["C", 0.3333, 0.1667, 0.1743], ["C", 0.5, 0.5, 0.1743], ["C", 0.6667, 0.8333, 0.1743], ["C", 0.5, 1.0, 0.1743], ["C", 0.6667, 0.3333, 0.1743], ["C", 0.8333, 0.6667, 0.1743], ["C", 0.8333, 0.1667, 0.1743], ["Si", 1.0, 0.5, 0.2147], ["Si", 0.1667, 0.8333, 0.2147], ["Si", 0.0, 0.0, 0.2147], ["Si", 0.1667, 0.3333, 0.2147], ["Si", 0.3333, 0.6667, 0.2147], ["Si", 0.3333, 0.1667, 0.2147], ["Si", 0.5, 0.5, 0.2147], ["Si", 0.6667, 0.8333, 0.2147], ["Si", 0.5, 1.0, 0.2147], ["Si", 0.6667, 0.3333, 0.2147], ["Si", 0.8333, 0.6667, 0.2147], ["Si", 0.8333, 0.1667, 0.2147], ["C", 0.1667, 0.6667, 0.2281], ["C", 0.3333, 0.0, 0.2281], ["C", 0.1667, 0.1667, 0.2281], ["C", 0.3333, 0.5, 0.2281], ["C", 0.5, 0.8333, 0.2281], ["C", 0.5, 0.3333, 0.2281], ["C", 0.6667, 0.6667, 0.2281], ["C", 0.8333, 0.0, 0.2281], ["C", 0.6667, 0.1667, 0.2281], ["C", 0.8333, 0.5, 0.2281], ["C", 0.0, 0.8333, 0.2281], ["C", 0.0, 0.3333, 0.2281], ["H", 0.1667, 0.6667, 0.2509], ["H", 0.3333, 0.0, 0.2509], ["H", 0.1667, 0.1667, 0.2509], ["H", 0.3333, 0.5, 0.2509], ["H", 0.5, 0.8333, 0.2509], ["H", 0.5, 0.3333, 0.2509], ["H", 0.6667, 0.6667, 0.2509], ["H", 0.8333, 0.0, 0.2509], ["H", 0.6667, 0.1667, 0.2509], ["H", 0.8333, 0.5, 0.2509], ["H", 0.0, 0.8333, 0.2509], ["H", 0.0, 0.3333, 0.2509], ["O", 0.1333, 0.916, 0.794], ["Al", 0.2793, 0.1609, 0.6803], ["Al", 0.4571, 0.6251, 0.8372], ["Ba", 0.9137, 0.9517, 0.8935], ["Al", 0.8721, 0.2386, 0.654], ["O", 0.5074, 0.9936, 0.6213], ["O", 0.5306, 0.7772, 0.8131], ["O", 0.9285, 0.5314, 0.8273], ["Ba", 0.1526, 0.7031, 0.7019], ["O", 0.6597, 0.2647, 0.7627], ["O", 0.1621, 0.9874, 0.6659], ["Al", 0.6662, 0.6922, 0.6399], ["O", 0.1353, 0.3524, 0.8644], ["O", 0.8255, 0.251, 0.8567], ["Al", 0.1984, 0.3826, 0.6554], ["Al", 0.3326, 0.9951, 0.6439], ["Al", 0.1856, 0.3349, 0.829], ["O", 0.5534, 0.7694, 0.6595], ["O", 0.8339, 0.1677, 0.966], ["Al", 0.9764, 0.3226, 0.885], ["O", 0.3347, 0.3342, 0.6646], ["O", 0.6455, 0.7919, 0.9659], ["O", 0.3809, 0.4368, 0.827], ["O", 0.3612, 0.1694, 0.9643], ["O", 0.8216, 0.6774, 0.7191], ["Al", 0.5259, 0.3092, 0.7702], ["O", 0.1427, 0.4462, 0.8081], ["O", 0.3285, 0.6543, 0.9655], ["O", 0.2452, 0.76, 0.8167], ["O", 0.6044, 0.4256, 0.7988], ["O", 0.2636, 0.5547, 0.6716], ["Al", 0.0962, 0.583, 0.8136], ["O", 0.3407, 0.8578, 0.6649], ["Al", 0.5019, 0.899, 0.7478], ["O", 0.1838, 0.876, 0.745], ["O", 0.415, 0.9124, 0.7781], ["O", 0.9665, 0.2067, 0.9126], ["O", 0.7759, 0.0944, 0.8008], ["Ba", 0.4998, 0.8266, 0.9232], ["Ba", 0.8347, 0.6481, 0.7698], ["Al", 0.5371, 0.3404, 0.9458], ["O", 0.2126, 0.5122, 0.9143], ["Al", 0.4938, 0.3489, 0.6416], ["Al", 0.3279, 0.9941, 0.9491], ["Al", 0.8314, 0.4251, 0.8564], ["O", 0.4059, 0.7572, 0.7272], ["O", 0.9794, 0.4975, 0.6185], ["O", 0.1007, 0.6034, 0.7737], ["O", 0.9996, 0.0309, 0.9623], ["Al", 0.0093, 0.8551, 0.6426], ["O", 0.6515, 0.4093, 0.8598], ["O", 0.2951, 0.9196, 0.9154], ["Ba", 0.4814, 0.5902, 0.7058], ["Al", 0.0544, 0.9746, 0.8202], ["O", 0.6828, 0.8421, 0.6165], ["O", 0.0862, 0.1611, 0.8131], ["O", 0.2313, 0.1677, 0.7161], ["Al", 0.7548, 0.1771, 0.7688], ["O", 0.5174, 0.5154, 0.6198], ["O", 0.6955, 0.7611, 0.9137], ["O", 0.7297, 0.0739, 0.6702], ["O", 0.8318, 0.3725, 0.6656], ["Al", 0.2936, 0.4912, 0.8841], ["Ba", 0.6438, 0.2301, 0.7018], ["Al", 0.168, 0.0199, 0.7597], ["Al", 0.848, 0.5056, 0.6399], ["O", 0.6503, 0.5327, 0.6651], ["O", 0.0296, 0.26, 0.6704], ["O", 0.3285, 0.1865, 0.7701], ["O", 0.3358, 0.6744, 0.6174], ["O", 0.4784, 0.9896, 0.965], ["O", 0.8285, 0.6791, 0.9651], ["Ba", 0.349, 0.0577, 0.8724], ["Al", 0.7199, 0.0909, 0.8376], ["O", 0.4443, 0.1721, 0.6677], ["O", 0.9487, 0.266, 0.7657], ["O", 0.3643, 0.6513, 0.8637], ["O", 0.8165, 0.15, 0.62], ["O", 0.088, 0.9627, 0.8549], ["Ba", 0.9192, 0.0287, 0.7023], ["Al", 0.184, 0.5017, 0.9502], ["O", 0.515, 0.4892, 0.9645], ["O", 0.9966, 0.9816, 0.6194], ["O", 0.6784, 0.0343, 0.7436], ["O", 0.958, 0.6691, 0.6629], ["Al", 0.7155, 0.8332, 0.8259], ["O", 0.6652, 0.3678, 0.6211], ["Al", 0.6756, 0.659, 0.9444], ["O", 0.7514, 0.9588, 0.8526], ["Al", 0.8146, 0.6641, 0.6829], ["O", 0.5322, 0.0266, 0.8356], ["O", 0.2432, 0.4141, 0.7505], ["O", 0.4791, 0.2499, 0.9121], ["Al", 0.6448, 0.9579, 0.6407], ["O", 0.1712, 0.862, 0.6202], ["Al", 0.4361, 0.8746, 0.8144], ["Al", 0.5646, 0.4165, 0.8937], ["O", 0.8311, 0.8157, 0.6636], ["O", 0.9399, 0.4674, 0.8872], ["O", 0.149, 0.3309, 0.9646], ["Al", 0.9438, 0.0983, 0.7862], ["O", 0.8259, 0.6684, 0.6186], ["O", 0.3654, 0.1752, 0.6196], ["O", 0.5044, 0.399, 0.7402], ["O", 0.1717, 0.8546, 0.9665], ["Al", 0.1156, 0.4325, 0.7695], ["Al", 0.3118, 0.3003, 0.7428], ["Al", 0.2145, 0.813, 0.7782], ["O", 0.4304, 0.4486, 0.882], ["Al", 0.9814, 0.1777, 0.949], ["O", 0.6404, 0.6513, 0.838], ["Al", 0.5678, 0.462, 0.8321], ["Al", 0.3675, 0.7169, 0.6526], ["O", 0.0149, 0.0427, 0.758], ["Ba", 0.9969, 0.6629, 0.9262], ["O", 0.6653, 0.328, 0.9662], ["O", 0.8714, 0.8983, 0.805], ["O", 0.1734, 0.3506, 0.6192], ["O", 0.6691, 0.5068, 0.9232], ["O", 0.0297, 0.5053, 0.9643]]}, "structure_after_r2scan": {"lattice_angstrom": [[9.228, 5.328, 0.0], [-9.228, 5.328, 0.0], [0.0, 0.0, 46.911]], "sites_fractional": [["Si", 0.9979, 0.499, 0.5846], ["Si", 0.1664, 0.8352, 0.5844], ["Si", 0.0009, 0.9996, 0.5849], ["Si", 0.1679, 0.3359, 0.5849], ["Si", 0.3328, 0.6673, 0.5835], ["Si", 0.3368, 0.1683, 0.5844], ["Si", 0.5005, 0.5036, 0.5835], ["Si", 0.6706, 0.8357, 0.5811], ["Si", 0.5018, 0.9991, 0.5852], ["Si", 0.6666, 0.3396, 0.5854], ["Si", 0.8344, 0.6695, 0.583], ["Si", 0.8329, 0.1656, 0.5849], ["C", 0.1651, 0.6673, 0.5713], ["C", 0.3356, 0.0002, 0.5716], ["C", 0.1686, 0.1678, 0.5719], ["C", 0.3339, 0.5013, 0.5706], ["C", 0.5017, 0.8352, 0.5704], ["C", 0.5007, 0.3362, 0.571], ["C", 0.6674, 0.6675, 0.5698], ["C", 0.8365, 0.0034, 0.5702], ["C", 0.6665, 0.1699, 0.5726], ["C", 0.8325, 0.5013, 0.5708], ["C", 0.0011, 0.8341, 0.5703], ["C", 0.9993, 0.3328, 0.5715], ["Si", 0.1658, 0.6666, 0.5309], ["Si", 0.3338, 0.9997, 0.5309], ["Si", 0.1669, 0.1668, 0.5312], ["Si", 0.3333, 0.4998, 0.5306], ["Si", 0.5, 0.8339, 0.5303], ["Si", 0.5001, 0.3338, 0.5306], ["Si", 0.6666, 0.6664, 0.5299], ["Si", 0.8346, 0.0013, 0.5303], ["Si", 0.6665, 0.1675, 0.5313], ["Si", 0.833, 0.4999, 0.5306], ["Si", 0.0003, 0.8332, 0.5304], ["Si", 0.9996, 0.3328, 0.531], ["C", 0.1667, 0.5, 0.5172], ["C", 0.3333, 0.8333, 0.5172], ["C", 0.1667, 1.0, 0.5172], ["C", 0.3333, 0.3333, 0.5172], ["C", 0.5, 0.6667, 0.5172], ["C", 0.5, 0.1667, 0.5172], ["C", 0.6667, 0.5, 0.5172], ["C", 0.8333, 0.8333, 0.5172], ["C", 0.6667, 1.0, 0.5172], ["C", 0.8333, 0.3333, 0.5172], ["C", 0.0, 0.6667, 0.5172], ["C", 0.0, 0.1667, 0.5172], ["Si", 0.1667, 0.5, 0.4768], ["Si", 0.3333, 0.8333, 0.4768], ["Si", 0.1667, 1.0, 0.4768], ["Si", 0.3333, 0.3333, 0.4768], ["Si", 0.5, 0.6667, 0.4768], ["Si", 0.5, 0.1667, 0.4768], ["Si", 0.6667, 0.5, 0.4768], ["Si", 0.8333, 0.8333, 0.4768], ["Si", 0.6667, 1.0, 0.4768], ["Si", 0.8333, 0.3333, 0.4768], ["Si", 0.0, 0.6667, 0.4768], ["Si", 0.0, 0.1667, 0.4768], ["C", 0.1667, 0.6667, 0.4634], ["C", 0.3333, 0.0, 0.4634], ["C", 0.1667, 0.1667, 0.4634], ["C", 0.3333, 0.5, 0.4634], ["C", 0.5, 0.8333, 0.4634], ["C", 0.5, 0.3333, 0.4634], ["C", 0.6667, 0.6667, 0.4634], ["C", 0.8333, 0.0, 0.4634], ["C", 0.6667, 0.1667, 0.4634], ["C", 0.8333, 0.5, 0.4634], ["C", 0.0, 0.8333, 0.4634], ["C", 0.0, 0.3333, 0.4634], ["Si", 0.1667, 0.6667, 0.4231], ["Si", 0.3333, 0.0, 0.4231], ["Si", 0.1667, 0.1667, 0.4231], ["Si", 0.3333, 0.5, 0.4231], ["Si", 0.5, 0.8333, 0.4231], ["Si", 0.5, 0.3333, 0.4231], ["Si", 0.6667, 0.6667, 0.4231], ["Si", 0.8333, 0.0, 0.4231], ["Si", 0.6667, 0.1667, 0.4231], ["Si", 0.8333, 0.5, 0.4231], ["Si", 0.0, 0.8333, 0.4231], ["Si", 0.0, 0.3333, 0.4231], ["C", 1.0, 0.5, 0.4098], ["C", 0.1667, 0.8333, 0.4098], ["C", 0.0, 0.0, 0.4098], ["C", 0.1667, 0.3333, 0.4098], ["C", 0.3333, 0.6667, 0.4098], ["C", 0.3333, 0.1667, 0.4098], ["C", 0.5, 0.5, 0.4098], ["C", 0.6667, 0.8333, 0.4098], ["C", 0.5, 1.0, 0.4098], ["C", 0.6667, 0.3333, 0.4098], ["C", 0.8333, 0.6667, 0.4098], ["C", 0.8333, 0.1667, 0.4098], ["Si", 1.0, 0.5, 0.3695], ["Si", 0.1667, 0.8333, 0.3695], ["Si", 0.0, 0.0, 0.3695], ["Si", 0.1667, 0.3333, 0.3695], ["Si", 0.3333, 0.6667, 0.3695], ["Si", 0.3333, 0.1667, 0.3695], ["Si", 0.5, 0.5, 0.3695], ["Si", 0.6667, 0.8333, 0.3695], ["Si", 0.5, 1.0, 0.3695], ["Si", 0.6667, 0.3333, 0.3695], ["Si", 0.8333, 0.6667, 0.3695], ["Si", 0.8333, 0.1667, 0.3695], ["C", 0.1667, 0.6667, 0.356], ["C", 0.3333, 0.0, 0.356], ["C", 0.1667, 0.1667, 0.356], ["C", 0.3333, 0.5, 0.356], ["C", 0.5, 0.8333, 0.356], ["C", 0.5, 0.3333, 0.356], ["C", 0.6667, 0.6667, 0.356], ["C", 0.8333, 0.0, 0.356], ["C", 0.6667, 0.1667, 0.356], ["C", 0.8333, 0.5, 0.356], ["C", 0.0, 0.8333, 0.356], ["C", 0.0, 0.3333, 0.356], ["H", 0.1667, 0.6667, 0.3332], ["H", 0.3333, 0.0, 0.3332], ["H", 0.1667, 0.1667, 0.3332], ["H", 0.3333, 0.5, 0.3332], ["H", 0.5, 0.8333, 0.3332], ["H", 0.5, 0.3333, 0.3332], ["H", 0.6667, 0.6667, 0.3332], ["H", 0.8333, 0.0, 0.3332], ["H", 0.6667, 0.1667, 0.3332], ["H", 0.8333, 0.5, 0.3332], ["H", 0.0, 0.8333, 0.3332], ["H", 0.0, 0.3333, 0.3332], ["Si", 0.0024, 0.4991, 1.0], ["Si", 0.1642, 0.8335, 0.0006], ["Si", 0.997, 0.0008, 0.9979], ["Si", 0.1646, 0.3311, 0.0012], ["Si", 0.3348, 0.6678, 0.0007], ["Si", 0.3362, 0.1658, 0.0002], ["Si", 0.5008, 0.4969, 0.0003], ["Si", 0.6633, 0.8257, 0.9999], ["Si", 0.4976, 0.9976, 0.0001], ["Si", 0.666, 0.3302, 0.9993], ["Si", 0.8319, 0.6668, 0.9996], ["Si", 0.8286, 0.1634, 0.0005], ["C", 0.1668, 0.6671, 0.0135], ["C", 0.332, 0.999, 0.014], ["C", 0.167, 0.1651, 0.0122], ["C", 0.3331, 0.4981, 0.0129], ["C", 0.5003, 0.8328, 0.0133], ["C", 0.4998, 0.3317, 0.0136], ["C", 0.6651, 0.6621, 0.0141], ["C", 0.8305, 0.9963, 0.0128], ["C", 0.6642, 0.1644, 0.0133], ["C", 0.8346, 0.4993, 0.012], ["C", 0.9977, 0.8345, 0.0125], ["C", 0.9986, 0.3313, 0.0138], ["Si", 0.1666, 0.6669, 0.0537], ["Si", 0.3332, 1.0, 0.0539], ["Si", 0.1665, 0.166, 0.0533], ["Si", 0.3334, 0.4995, 0.0537], ["Si", 0.5002, 0.8335, 0.0536], ["Si", 0.5, 0.333, 0.0537], ["Si", 0.6665, 0.6657, 0.0538], ["Si", 0.8327, 0.9987, 0.0532], ["Si", 0.666, 0.166, 0.0535], ["Si", 0.8336, 0.4998, 0.0531], ["Si", 0.9991, 0.8339, 0.0532], ["Si", 0.9996, 0.3331, 0.0539], ["C", 0.1667, 0.5, 0.067], ["C", 0.3333, 0.8333, 0.067], ["C", 0.1667, 1.0, 0.067], ["C", 0.3333, 0.3333, 0.067], ["C", 0.5, 0.6667, 0.067], ["C", 0.5, 0.1667, 0.067], ["C", 0.6667, 0.5, 0.067], ["C", 0.8333, 0.8333, 0.067], ["C", 0.6667, 1.0, 0.067], ["C", 0.8333, 0.3333, 0.067], ["C", 0.0, 0.6667, 0.067], ["C", 0.0, 0.1667, 0.067], ["Si", 0.1667, 0.5, 0.1073], ["Si", 0.3333, 0.8333, 0.1073], ["Si", 0.1667, 1.0, 0.1073], ["Si", 0.3333, 0.3333, 0.1073], ["Si", 0.5, 0.6667, 0.1073], ["Si", 0.5, 0.1667, 0.1073], ["Si", 0.6667, 0.5, 0.1073], ["Si", 0.8333, 0.8333, 0.1073], ["Si", 0.6667, 1.0, 0.1073], ["Si", 0.8333, 0.3333, 0.1073], ["Si", 0.0, 0.6667, 0.1073], ["Si", 0.0, 0.1667, 0.1073], ["C", 0.1667, 0.6667, 0.1208], ["C", 0.3333, 0.0, 0.1208], ["C", 0.1667, 0.1667, 0.1208], ["C", 0.3333, 0.5, 0.1208], ["C", 0.5, 0.8333, 0.1208], ["C", 0.5, 0.3333, 0.1208], ["C", 0.6667, 0.6667, 0.1208], ["C", 0.8333, 0.0, 0.1208], ["C", 0.6667, 0.1667, 0.1208], ["C", 0.8333, 0.5, 0.1208], ["C", 0.0, 0.8333, 0.1208], ["C", 0.0, 0.3333, 0.1208], ["Si", 0.1667, 0.6667, 0.161], ["Si", 0.3333, 0.0, 0.161], ["Si", 0.1667, 0.1667, 0.161], ["Si", 0.3333, 0.5, 0.161], ["Si", 0.5, 0.8333, 0.161], ["Si", 0.5, 0.3333, 0.161], ["Si", 0.6667, 0.6667, 0.161], ["Si", 0.8333, 0.0, 0.161], ["Si", 0.6667, 0.1667, 0.161], ["Si", 0.8333, 0.5, 0.161], ["Si", 0.0, 0.8333, 0.161], ["Si", 0.0, 0.3333, 0.161], ["C", 1.0, 0.5, 0.1743], ["C", 0.1667, 0.8333, 0.1743], ["C", 0.0, 0.0, 0.1743], ["C", 0.1667, 0.3333, 0.1743], ["C", 0.3333, 0.6667, 0.1743], ["C", 0.3333, 0.1667, 0.1743], ["C", 0.5, 0.5, 0.1743], ["C", 0.6667, 0.8333, 0.1743], ["C", 0.5, 1.0, 0.1743], ["C", 0.6667, 0.3333, 0.1743], ["C", 0.8333, 0.6667, 0.1743], ["C", 0.8333, 0.1667, 0.1743], ["Si", 1.0, 0.5, 0.2147], ["Si", 0.1667, 0.8333, 0.2147], ["Si", 0.0, 0.0, 0.2147], ["Si", 0.1667, 0.3333, 0.2147], ["Si", 0.3333, 0.6667, 0.2147], ["Si", 0.3333, 0.1667, 0.2147], ["Si", 0.5, 0.5, 0.2147], ["Si", 0.6667, 0.8333, 0.2147], ["Si", 0.5, 1.0, 0.2147], ["Si", 0.6667, 0.3333, 0.2147], ["Si", 0.8333, 0.6667, 0.2147], ["Si", 0.8333, 0.1667, 0.2147], ["C", 0.1667, 0.6667, 0.2281], ["C", 0.3333, 0.0, 0.2281], ["C", 0.1667, 0.1667, 0.2281], ["C", 0.3333, 0.5, 0.2281], ["C", 0.5, 0.8333, 0.2281], ["C", 0.5, 0.3333, 0.2281], ["C", 0.6667, 0.6667, 0.2281], ["C", 0.8333, 0.0, 0.2281], ["C", 0.6667, 0.1667, 0.2281], ["C", 0.8333, 0.5, 0.2281], ["C", 0.0, 0.8333, 0.2281], ["C", 0.0, 0.3333, 0.2281], ["H", 0.1667, 0.6667, 0.2509], ["H", 0.3333, 0.0, 0.2509], ["H", 0.1667, 0.1667, 0.2509], ["H", 0.3333, 0.5, 0.2509], ["H", 0.5, 0.8333, 0.2509], ["H", 0.5, 0.3333, 0.2509], ["H", 0.6667, 0.6667, 0.2509], ["H", 0.8333, 0.0, 0.2509], ["H", 0.6667, 0.1667, 0.2509], ["H", 0.8333, 0.5, 0.2509], ["H", 0.0, 0.8333, 0.2509], ["H", 0.0, 0.3333, 0.2509], ["O", 0.1415, 0.9006, 0.7999], ["Al", 0.2695, 0.1485, 0.6783], ["Al", 0.4674, 0.5865, 0.8458], ["Ba", 0.9189, 0.9364, 0.8982], ["Al", 0.8684, 0.2164, 0.6546], ["O", 0.5028, 0.9863, 0.6214], ["O", 0.5272, 0.7292, 0.8178], ["O", 0.8941, 0.4731, 0.8277], ["Ba", 0.1521, 0.6946, 0.7024], ["O", 0.6393, 0.213, 0.7612], ["O", 0.1518, 0.9719, 0.665], ["Al", 0.6633, 0.6837, 0.6391], ["O", 0.1279, 0.3438, 0.8654], ["O", 0.797, 0.2065, 0.86], ["Al", 0.1933, 0.3707, 0.655], ["Al", 0.3267, 0.9824, 0.6434], ["Al", 0.1827, 0.3103, 0.8306], ["O", 0.5466, 0.7555, 0.659], ["O", 0.8353, 0.1674, 0.966], ["Al", 0.9569, 0.293, 0.8849], ["O", 0.3318, 0.3257, 0.6637], ["O", 0.6474, 0.7929, 0.9659], ["O", 0.3794, 0.3985, 0.8304], ["O", 0.3553, 0.165, 0.9643], ["O", 0.804, 0.677, 0.7185], ["Al", 0.5202, 0.2778, 0.7674], ["O", 0.1301, 0.4082, 0.8086], ["O", 0.3293, 0.654, 0.9657], ["O", 0.2042, 0.707, 0.8202], ["O", 0.6026, 0.3968, 0.7957], ["O", 0.2559, 0.5424, 0.6715], ["Al", 0.0635, 0.5302, 0.8142], ["O", 0.3382, 0.8478, 0.6653], ["Al", 0.4878, 0.8483, 0.755], ["O", 0.1615, 0.8351, 0.7509], ["O", 0.3967, 0.8477, 0.7857], ["O", 0.9657, 0.1928, 0.9132], ["O", 0.7659, 0.0632, 0.8048], ["Ba", 0.506, 0.8343, 0.9245], ["Ba", 0.8359, 0.637, 0.7674], ["Al", 0.5221, 0.3371, 0.9455], ["O", 0.2064, 0.5276, 0.9146], ["Al", 0.4926, 0.3455, 0.6409], ["Al", 0.3246, 0.9897, 0.9499], ["Al", 0.8015, 0.3811, 0.858], ["O", 0.3912, 0.7307, 0.7296], ["O", 0.9774, 0.4887, 0.6188], ["O", 0.0757, 0.5588, 0.775], ["O", 0.9995, 0.0281, 0.9627], ["Al", 0.9985, 0.8464, 0.6405], ["O", 0.6224, 0.3704, 0.8607], ["O", 0.3084, 0.9277, 0.9155], ["Ba", 0.4703, 0.5682, 0.7053], ["Al", 0.0471, 0.9467, 0.8246], ["O", 0.6791, 0.8347, 0.6162], ["O", 0.0786, 0.1317, 0.817], ["O", 0.2187, 0.1523, 0.7135], ["Al", 0.7394, 0.1336, 0.7714], ["O", 0.5172, 0.5114, 0.6191], ["O", 0.6877, 0.7517, 0.914], ["O", 0.7283, 0.0501, 0.6703], ["O", 0.8179, 0.3416, 0.6666], ["Al", 0.2723, 0.5017, 0.8835], ["Ba", 0.6162, 0.1686, 0.7008], ["Al", 0.1602, 0.9871, 0.7656], ["Al", 0.8451, 0.4797, 0.6418], ["O", 0.6388, 0.5225, 0.6648], ["O", 0.0281, 0.2431, 0.6706], ["O", 0.3232, 0.1563, 0.7686], ["O", 0.3323, 0.67, 0.6173], ["O", 0.477, 0.9882, 0.9653], ["O", 0.8249, 0.6734, 0.9647], ["Ba", 0.3502, 0.054, 0.8717], ["Al", 0.6974, 0.041, 0.8409], ["O", 0.4335, 0.1546, 0.6673], ["O", 0.9341, 0.2255, 0.7679], ["O", 0.3461, 0.6443, 0.8577], ["O", 0.8125, 0.1411, 0.6199], ["O", 0.0792, 0.9334, 0.8594], ["Ba", 0.9189, 0.0064, 0.704], ["Al", 0.1828, 0.504, 0.9507], ["O", 0.5108, 0.4892, 0.9643], ["O", 0.9962, 0.9822, 0.619], ["O", 0.6667, 0.9769, 0.7499], ["O", 0.9427, 0.64, 0.6646], ["Al", 0.7123, 0.7957, 0.8286], ["O", 0.6663, 0.3655, 0.6214], ["Al", 0.6703, 0.6542, 0.9452], ["O", 0.747, 0.9207, 0.8554], ["Al", 0.8038, 0.6503, 0.6825], ["O", 0.5072, 0.9625, 0.8419], ["O", 0.2301, 0.3814, 0.7511], ["O", 0.4414, 0.2613, 0.9114], ["Al", 0.6379, 0.9435, 0.6401], ["O", 0.1664, 0.8543, 0.6198], ["Al", 0.3989, 0.79, 0.8255], ["Al", 0.5487, 0.4233, 0.8931], ["O", 0.8286, 0.8051, 0.6632], ["O", 0.9184, 0.4355, 0.8876], ["O", 0.1499, 0.3323, 0.9644], ["Al", 0.934, 0.0657, 0.7894], ["O", 0.8307, 0.6769, 0.6186], ["O", 0.3658, 0.1736, 0.6192], ["O", 0.4944, 0.3695, 0.7386], ["O", 0.1678, 0.8472, 0.9659], ["Al", 0.1005, 0.396, 0.7702], ["Al", 0.3007, 0.2704, 0.7419], ["Al", 0.2035, 0.7763, 0.7837], ["O", 0.4383, 0.4962, 0.8816], ["Al", 0.9834, 0.1754, 0.9498], ["O", 0.6505, 0.6133, 0.8398], ["Al", 0.5677, 0.429, 0.8289], ["Al", 0.3618, 0.7045, 0.6525], ["O", 0.0105, 0.0116, 0.7616], ["Ba", 0.9786, 0.6379, 0.9256], ["O", 0.6542, 0.3244, 0.9651], ["O", 0.8685, 0.8687, 0.8076], ["O", 0.1704, 0.3451, 0.6189], ["O", 0.6627, 0.501, 0.9222], ["O", 0.0274, 0.5034, 0.9647]]}, "definitions": "The barrier for holes is the channel's valence edge less the insulator's, and that for electrons is the insulator's conduction edge less the channel's. By our own rule, the glass's valence edge passes over one filled level for every 20 anions, which in oxides usually puts it 0.2 to 0.7 eV under the highest, and with nitrogen can put it further. Its conduction edge passes over up to as many empty levels that are spread over fewer than ten atoms.", "run_times": ["r²SCAN and HSE06 on the channel's crystal (8 atoms): 8 s on 16 vCPUs (Intel Xeon).", "melt, quench and vibrations of the glass with PET-MAD, 6 runs (120 atoms): 1,482 to 2,731 s each on 4 vCPUs (AMD EPYC, Intel Xeon).", "r²SCAN relaxation of the glass in the DFT code, 6 runs (120 atoms): 84 to 347 s each on 16 vCPUs (AMD EPYC, Intel Xeon).", "levels of the glass in the DFT code, once with HSE06 and twice with dielectric-dependent PBE0, 6 runs (120 atoms): 211 to 323 s each on 16 vCPUs (AMD EPYC).", "melt and quench of the insulator on the channel with PET-MAD, 10 runs (288 atoms): 716 to 3,386 s each on 16 vCPUs (AMD EPYC, Intel Xeon).", "r²SCAN relaxation of the stack in the DFT code, 10 runs (384 atoms): 146 to 328 s each on 16 vCPUs (AMD EPYC, Intel Xeon)."]}